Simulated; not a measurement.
{"formula": "Sm", "space_group": "R-3m", "property": "sound speeds, the Debye temperature, and rough estimates of the thermal conductivity", "method": {"name": "Christoffel's equation for sound, starting from the crystal as relaxed in SCAN", "program": "VASP 6.6.1", "run_in": "SCAN", "by_quantity": ["Debye temperature, longitudinal speed of sound, transverse speed of sound: SCAN, from the elastic constants"], "in_general": "The elastic constants, from strained cells in the ground state's own method, give the speeds and the Debye temperature. Cahill's model gives the conductivity of a glass, and Slack's formula a rough one for the crystal, with no scattering calculated and the anharmonicity guessed from Poisson's ratio. In our test on 51 measured crystals, with r²SCAN's elastic constants, Slack's was typically off by a factor of 2.6, either way. The ground state's own program gives the stresses. Our own scripts fit the elastic constants to them, and apply the published formulas.", "caveats": ["Our PAW files hold the 4f electrons of Sm in the core, as those of a trivalent ion, so its 4f moments and levels are left out unless a method treats that shell by name."]}, "structure": {"cell": {"a": 3.625, "c": 26.06}, "sites": [["Sm", "3a", 0, 0, 0], ["Sm", "6c", 0, 0, 0.2225]], "relaxed_in": "SCAN", "starting_structure": "a measured one from the Crystallography Open Database"}, "values": {"longitudinal_sound_speed_of_a_polycrystal_in_km/s": 2.92, "shear_sound_speed_of_a_polycrystal_in_km/s": 1.66, "Debye_mean_of_the_sound_speeds_in_km/s": 1.84, "highest_sound_speed_in_any_direction_in_km/s": 3.12, "lowest_sound_speed_in_any_direction_in_km/s": 1.47, "acoustic_impedance_of_a_polycrystal_in_MRayl": 22.2, "Debye_temperature_from_the_elastic_constants_in_K": 171, "least_lattice_thermal_conductivity_at_300_K_by_Cahill's_model_in_W/(m_K)": 0.33, "lattice_thermal_conductivity_at_300_K_by_Slack's_formula_in_W/(m_K)": null}, "notes_on_the_results": {"notes": ["Sound, from the elastic constants by VASP's SCAN: in a polycrystal 2.92 km/s lengthwise and 1.66 in shear, from a bulk modulus of 37.0 GPa, a shear modulus of 20.9 GPa and a density of 7.58 g/cm³. Its acoustic impedance is 22.2 MRayl.", "The three waves' speeds in km/s are 2.98, 1.76 and 1.47 along a; 3.12, 1.54 and 1.54 along c. Over all directions they range from 1.47 to 3.12.", "Debye temperature: 171 K, from a mean speed of 1.84 km/s, which is over the single crystal's directions and weights the slowest waves most.", "Cahill's model gives 0.33 W/(m K) at 300 K for the conductivity that its lattice would have as a glass, which is roughly the least that it could have.", "In SCAN it is a metal, whose electrons carry and scatter heat, so Slack's estimate is left out."]}, "run_times": {"this_calculation": ["The learned potential PET-OMat, finite-difference Hessian to precondition DFT's relaxation, 4 runs (3 atoms): 8 to 9 s each on 4 vCPUs (Intel Xeon), summing to 33 s.", "VASP, SCAN relaxation in a fixed cell for the elastic constants, 4 runs (3 atoms, 20×20×20 k-mesh): from 17 min to 36 min (both of those: 2 steps) on 32 vCPUs, summing to 87 min.", "Together these used 46 vCPU-hours."]}}